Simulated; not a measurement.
{"series": "A molecule breaks one of a surface atom's bonds (the etchant: H₂O; the proton's relay: none; the surface: amorphous Si₃N₄ with 4.3 NH₂ and 4.3 NH per nm²; the site: 1; the atom's end groups at first: (OH); the kind of bond: one to the solid; the earlier steps' gas: H₂O)", "what_changes": "the number of earlier steps on that atom", "about": "These values are gathered from the members' own records, and the series may have further members that aren't given here. A pair of members is compared in the methods that have both. The methods disagree on it if two put it in opposite orders, each by more than any stated margin, and it's otherwise too close to tell if one is within that margin. Signs are counted likewise. A percentage is null where the mean size is within the margin. Agreement between methods doesn't show that they're right.", "quantities": [{"quantity": "the barrier from the lowest earlier minimum on the surface to the saddle, in eV", "methods_and_checks": ["Plane-wave PAW DFT on slabs in VASP 6.6.1, with no zero-point terms. A learned potential proposed the structures, r²SCAN+rVV10 converged them, and any other method is a single point on those. Where 17 saddles from the same search were set against experiments, mostly for small molecules on silicon and metals, r²SCAN+rVV10's energy from the gas was off by 0.38 eV on average (70% of their mean size), and too low in 16. Against seven measured activation energies of eliminations from silanes, halodisilanes and germanes in the gas, r²SCAN+rVV10 with zero-point terms was off by 0.18 eV on average (8%), and missed our mark on the changes between like reactions (0.28 eV off, or about 100% of their mean size). On those molecules ωB97M-V (7%) and CCSD(T) (5%) met our marks. The highest step of one atom's removal didn't predict the measured activation energies of eight whole etches of Si and SiO₂, and missed our mark. Three of those, all by halogens or their atoms, had a stage for which no path to a stable product was found, and the other five were off by 0.8 eV on average (about 80%). These checks, and any counts of repeated searches, are from calculations in our DFT code, another code. The quickest 26 of 28 steps that were searched afresh in both codes had the same sort of outcome, though in one a search found only a part of the path. Their r²SCAN+rVV10 barriers and other energies differed by a mean 0.018 eV (under 2%), and by at most 0.05 eV but for two reaction energies (0.13 and 0.28 eV), whose searches probably found different products. The other 2 weren't compared. RPBE has no dispersion term, so can put a state that dispersion binds, as it does a large adsorbed molecule, far too high. The methods' agreement is therefore also counted without it."], "members": [{"member": "0, (*N)₃Si(OH), bond to *N (a back bond)", "note": "Its own record lists a doubt.", "r²SCAN+rVV10": 1.04, "HSE06-D3(BJ)": 1.11, "rev-vdW-DF2": 0.97, "RPBE": 1.14}, {"member": "1, (*N)₂Si(OH)₂, bond to *N (a back bond)", "note": "Its own record lists a doubt.", "r²SCAN+rVV10": 1.56, "HSE06-D3(BJ)": 1.57, "rev-vdW-DF2": 1.47, "RPBE": 1.44}, {"member": "2, (*N)Si(OH)₃, bond to *N (a back bond)", "note": "Its own record lists a doubt.", "r²SCAN+rVV10": 1.58, "HSE06-D3(BJ)": 1.67, "rev-vdW-DF2": 1.53, "RPBE": 1.56}], "agreement": {"margin": 0.03, "all methods but RPBE": {"on_each_member's_sign": {"agree": 3, "disagree": 0}, "on_each_pair's_order": {"agree": 2, "disagree": 0, "too_close_to_tell": 1}}, "all methods": {"on_each_member's_sign": {"agree": 3, "disagree": 0}, "on_each_pair's_order": {"agree": 2, "disagree": 0, "too_close_to_tell": 1}}, "HSE06-D3(BJ) against r²SCAN+rVV10": {"on_each_member's_sign": {"agree": 3, "disagree": 0}, "on_each_pair's_order": {"agree": 2, "disagree": 0, "too_close_to_tell": 1}, "mean_difference": 0.0567, "mean_absolute_difference_as_percent_of_the_mean_size": 4.1, "mean_absolute_difference_in_changes_between_members_as_percent_of_their_mean_size": 14.8}, "rev-vdW-DF2 against r²SCAN+rVV10": {"on_each_member's_sign": {"agree": 3, "disagree": 0}, "on_each_pair's_order": {"agree": 2, "disagree": 0, "too_close_to_tell": 1}, "mean_difference": -0.07, "mean_absolute_difference_as_percent_of_the_mean_size": 5.0, "mean_absolute_difference_in_changes_between_members_as_percent_of_their_mean_size": 7.4}, "RPBE against r²SCAN+rVV10": {"on_each_member's_sign": {"agree": 3, "disagree": 0}, "on_each_pair's_order": {"agree": 2, "disagree": 0, "too_close_to_tell": 1}, "mean_difference": -0.0133, "mean_absolute_difference_as_percent_of_the_mean_size": 5.7, "mean_absolute_difference_in_changes_between_members_as_percent_of_their_mean_size": 40.7}}}, {"quantity": "the largest rise on the whole way from the reactants to the products, any desorption included, in eV", "methods_and_checks": ["Plane-wave PAW DFT on slabs in VASP 6.6.1, with no zero-point terms. A learned potential proposed the structures, r²SCAN+rVV10 converged them, and any other method is a single point on those. Where 17 saddles from the same search were set against experiments, mostly for small molecules on silicon and metals, r²SCAN+rVV10's energy from the gas was off by 0.38 eV on average (70% of their mean size), and too low in 16. Against seven measured activation energies of eliminations from silanes, halodisilanes and germanes in the gas, r²SCAN+rVV10 with zero-point terms was off by 0.18 eV on average (8%), and missed our mark on the changes between like reactions (0.28 eV off, or about 100% of their mean size). On those molecules ωB97M-V (7%) and CCSD(T) (5%) met our marks. The highest step of one atom's removal didn't predict the measured activation energies of eight whole etches of Si and SiO₂, and missed our mark. Three of those, all by halogens or their atoms, had a stage for which no path to a stable product was found, and the other five were off by 0.8 eV on average (about 80%). These checks, and any counts of repeated searches, are from calculations in our DFT code, another code. The quickest 26 of 28 steps that were searched afresh in both codes had the same sort of outcome, though in one a search found only a part of the path. Their r²SCAN+rVV10 barriers and other energies differed by a mean 0.018 eV (under 2%), and by at most 0.05 eV but for two reaction energies (0.13 and 0.28 eV), whose searches probably found different products. The other 2 weren't compared. RPBE has no dispersion term, so can put a state that dispersion binds, as it does a large adsorbed molecule, far too high. The methods' agreement is therefore also counted without it."], "members": [{"member": "0, (*N)₃Si(OH), bond to *N (a back bond)", "note": "Its own record lists a doubt.", "r²SCAN+rVV10": 1.04, "HSE06-D3(BJ)": 1.11, "rev-vdW-DF2": 0.97, "RPBE": 1.14}, {"member": "1, (*N)₂Si(OH)₂, bond to *N (a back bond)", "note": "Its own record lists a doubt.", "r²SCAN+rVV10": 1.56, "HSE06-D3(BJ)": 1.57, "rev-vdW-DF2": 1.47, "RPBE": 1.44}, {"member": "2, (*N)Si(OH)₃, bond to *N (a back bond)", "note": "Its own record lists a doubt.", "r²SCAN+rVV10": 1.58, "HSE06-D3(BJ)": 1.67, "rev-vdW-DF2": 1.53, "RPBE": 1.56}], "agreement": {"margin": 0.03, "all methods but RPBE": {"on_each_member's_sign": {"agree": 3, "disagree": 0}, "on_each_pair's_order": {"agree": 2, "disagree": 0, "too_close_to_tell": 1}}, "all methods": {"on_each_member's_sign": {"agree": 3, "disagree": 0}, "on_each_pair's_order": {"agree": 2, "disagree": 0, "too_close_to_tell": 1}}, "HSE06-D3(BJ) against r²SCAN+rVV10": {"on_each_member's_sign": {"agree": 3, "disagree": 0}, "on_each_pair's_order": {"agree": 2, "disagree": 0, "too_close_to_tell": 1}, "mean_difference": 0.0567, "mean_absolute_difference_as_percent_of_the_mean_size": 4.1, "mean_absolute_difference_in_changes_between_members_as_percent_of_their_mean_size": 14.8}, "rev-vdW-DF2 against r²SCAN+rVV10": {"on_each_member's_sign": {"agree": 3, "disagree": 0}, "on_each_pair's_order": {"agree": 2, "disagree": 0, "too_close_to_tell": 1}, "mean_difference": -0.07, "mean_absolute_difference_as_percent_of_the_mean_size": 5.0, "mean_absolute_difference_in_changes_between_members_as_percent_of_their_mean_size": 7.4}, "RPBE against r²SCAN+rVV10": {"on_each_member's_sign": {"agree": 3, "disagree": 0}, "on_each_pair's_order": {"agree": 2, "disagree": 0, "too_close_to_tell": 1}, "mean_difference": -0.0133, "mean_absolute_difference_as_percent_of_the_mean_size": 5.7, "mean_absolute_difference_in_changes_between_members_as_percent_of_their_mean_size": 40.7}}}, {"quantity": "the saddle's energy from the gas, in eV", "methods_and_checks": ["Plane-wave PAW DFT on slabs in VASP 6.6.1, with no zero-point terms. A learned potential proposed the structures, r²SCAN+rVV10 converged them, and any other method is a single point on those. Where 17 saddles from the same search were set against experiments, mostly for small molecules on silicon and metals, r²SCAN+rVV10's energy from the gas was off by 0.38 eV on average (70% of their mean size), and too low in 16. Against seven measured activation energies of eliminations from silanes, halodisilanes and germanes in the gas, r²SCAN+rVV10 with zero-point terms was off by 0.18 eV on average (8%), and missed our mark on the changes between like reactions (0.28 eV off, or about 100% of their mean size). On those molecules ωB97M-V (7%) and CCSD(T) (5%) met our marks. The highest step of one atom's removal didn't predict the measured activation energies of eight whole etches of Si and SiO₂, and missed our mark. Three of those, all by halogens or their atoms, had a stage for which no path to a stable product was found, and the other five were off by 0.8 eV on average (about 80%). These checks, and any counts of repeated searches, are from calculations in our DFT code, another code. The quickest 26 of 28 steps that were searched afresh in both codes had the same sort of outcome, though in one a search found only a part of the path. Their r²SCAN+rVV10 barriers and other energies differed by a mean 0.018 eV (under 2%), and by at most 0.05 eV but for two reaction energies (0.13 and 0.28 eV), whose searches probably found different products. The other 2 weren't compared. RPBE has no dispersion term, so can put a state that dispersion binds, as it does a large adsorbed molecule, far too high. The methods' agreement is therefore also counted without it."], "members": [{"member": "0, (*N)₃Si(OH), bond to *N (a back bond)", "note": "Its own record lists a doubt.", "r²SCAN+rVV10": 0.17, "HSE06-D3(BJ)": 0.3, "rev-vdW-DF2": 0.17, "RPBE": 0.82}, {"member": "1, (*N)₂Si(OH)₂, bond to *N (a back bond)", "note": "Its own record lists a doubt.", "r²SCAN+rVV10": 0.79, "HSE06-D3(BJ)": 0.86, "rev-vdW-DF2": 0.78, "RPBE": 1.25}, {"member": "2, (*N)Si(OH)₃, bond to *N (a back bond)", "note": "Its own record lists a doubt.", "r²SCAN+rVV10": 0.9, "HSE06-D3(BJ)": 1.06, "rev-vdW-DF2": 0.94, "RPBE": 1.43}], "agreement": {"margin": 0.03, "all methods but RPBE": {"on_each_member's_sign": {"agree": 3, "disagree": 0}, "on_each_pair's_order": {"agree": 3, "disagree": 0}}, "all methods": {"on_each_member's_sign": {"agree": 3, "disagree": 0}, "on_each_pair's_order": {"agree": 3, "disagree": 0}}, "HSE06-D3(BJ) against r²SCAN+rVV10": {"on_each_member's_sign": {"agree": 3, "disagree": 0}, "on_each_pair's_order": {"agree": 3, "disagree": 0}, "mean_difference": 0.12, "mean_absolute_difference_as_percent_of_the_mean_size": 19.4, "mean_absolute_difference_in_changes_between_members_as_percent_of_their_mean_size": 12.3}, "rev-vdW-DF2 against r²SCAN+rVV10": {"on_each_member's_sign": {"agree": 3, "disagree": 0}, "on_each_pair's_order": {"agree": 3, "disagree": 0}, "mean_difference": 0.01, "mean_absolute_difference_as_percent_of_the_mean_size": 2.7, "mean_absolute_difference_in_changes_between_members_as_percent_of_their_mean_size": 6.8}, "RPBE against r²SCAN+rVV10": {"on_each_member's_sign": {"agree": 3, "disagree": 0}, "on_each_pair's_order": {"agree": 3, "disagree": 0}, "mean_difference": 0.547, "mean_absolute_difference_as_percent_of_the_mean_size": 88.2, "mean_absolute_difference_in_changes_between_members_as_percent_of_their_mean_size": 26.0}}}, {"quantity": "the adsorption energy, in eV", "methods_and_checks": ["Plane-wave PAW DFT on slabs in VASP 6.6.1, with no zero-point terms. A learned potential proposed the structures, r²SCAN+rVV10 converged them, and any other method is a single point on those. Where 17 saddles from the same search were set against experiments, mostly for small molecules on silicon and metals, r²SCAN+rVV10's energy from the gas was off by 0.38 eV on average (70% of their mean size), and too low in 16. Against seven measured activation energies of eliminations from silanes, halodisilanes and germanes in the gas, r²SCAN+rVV10 with zero-point terms was off by 0.18 eV on average (8%), and missed our mark on the changes between like reactions (0.28 eV off, or about 100% of their mean size). On those molecules ωB97M-V (7%) and CCSD(T) (5%) met our marks. The highest step of one atom's removal didn't predict the measured activation energies of eight whole etches of Si and SiO₂, and missed our mark. Three of those, all by halogens or their atoms, had a stage for which no path to a stable product was found, and the other five were off by 0.8 eV on average (about 80%). These checks, and any counts of repeated searches, are from calculations in our DFT code, another code. The quickest 26 of 28 steps that were searched afresh in both codes had the same sort of outcome, though in one a search found only a part of the path. Their r²SCAN+rVV10 barriers and other energies differed by a mean 0.018 eV (under 2%), and by at most 0.05 eV but for two reaction energies (0.13 and 0.28 eV), whose searches probably found different products. The other 2 weren't compared. RPBE has no dispersion term, so can put a state that dispersion binds, as it does a large adsorbed molecule, far too high. The methods' agreement is therefore also counted without it."], "members": [{"member": "0, (*N)₃Si(OH), bond to *N (a back bond)", "note": "Its own record lists a doubt.", "r²SCAN+rVV10": -0.87, "HSE06-D3(BJ)": -0.81, "rev-vdW-DF2": -0.8, "RPBE": -0.32}, {"member": "1, (*N)₂Si(OH)₂, bond to *N (a back bond)", "note": "Its own record lists a doubt.", "r²SCAN+rVV10": -0.77, "HSE06-D3(BJ)": -0.7, "rev-vdW-DF2": -0.7, "RPBE": -0.19}, {"member": "2, (*N)Si(OH)₃, bond to *N (a back bond)", "note": "Its own record lists a doubt.", "r²SCAN+rVV10": -0.69, "HSE06-D3(BJ)": -0.61, "rev-vdW-DF2": -0.6, "RPBE": -0.14}], "agreement": {"margin": 0.03, "all methods but RPBE": {"on_each_member's_sign": {"agree": 3, "disagree": 0}, "on_each_pair's_order": {"agree": 3, "disagree": 0}}, "all methods": {"on_each_member's_sign": {"agree": 3, "disagree": 0}, "on_each_pair's_order": {"agree": 3, "disagree": 0}}, "HSE06-D3(BJ) against r²SCAN+rVV10": {"on_each_member's_sign": {"agree": 3, "disagree": 0}, "on_each_pair's_order": {"agree": 3, "disagree": 0}, "mean_difference": 0.07, "mean_absolute_difference_as_percent_of_the_mean_size": 9.0, "mean_absolute_difference_in_changes_between_members_as_percent_of_their_mean_size": 11.1}, "rev-vdW-DF2 against r²SCAN+rVV10": {"on_each_member's_sign": {"agree": 3, "disagree": 0}, "on_each_pair's_order": {"agree": 3, "disagree": 0}, "mean_difference": 0.0767, "mean_absolute_difference_as_percent_of_the_mean_size": 9.9, "mean_absolute_difference_in_changes_between_members_as_percent_of_their_mean_size": 11.1}, "RPBE against r²SCAN+rVV10": {"on_each_member's_sign": {"agree": 3, "disagree": 0}, "on_each_pair's_order": {"agree": 3, "disagree": 0}, "mean_difference": 0.56, "mean_absolute_difference_as_percent_of_the_mean_size": 72.1, "mean_absolute_difference_in_changes_between_members_as_percent_of_their_mean_size": 16.7}}}, {"quantity": "the reaction energy, in eV", "methods_and_checks": ["Plane-wave PAW DFT on slabs in VASP 6.6.1, with no zero-point terms. A learned potential proposed the structures, r²SCAN+rVV10 converged them, and any other method is a single point on those. Where 17 saddles from the same search were set against experiments, mostly for small molecules on silicon and metals, r²SCAN+rVV10's energy from the gas was off by 0.38 eV on average (70% of their mean size), and too low in 16. Against seven measured activation energies of eliminations from silanes, halodisilanes and germanes in the gas, r²SCAN+rVV10 with zero-point terms was off by 0.18 eV on average (8%), and missed our mark on the changes between like reactions (0.28 eV off, or about 100% of their mean size). On those molecules ωB97M-V (7%) and CCSD(T) (5%) met our marks. The highest step of one atom's removal didn't predict the measured activation energies of eight whole etches of Si and SiO₂, and missed our mark. Three of those, all by halogens or their atoms, had a stage for which no path to a stable product was found, and the other five were off by 0.8 eV on average (about 80%). These checks, and any counts of repeated searches, are from calculations in our DFT code, another code. The quickest 26 of 28 steps that were searched afresh in both codes had the same sort of outcome, though in one a search found only a part of the path. Their r²SCAN+rVV10 barriers and other energies differed by a mean 0.018 eV (under 2%), and by at most 0.05 eV but for two reaction energies (0.13 and 0.28 eV), whose searches probably found different products. The other 2 weren't compared. RPBE has no dispersion term, so can put a state that dispersion binds, as it does a large adsorbed molecule, far too high. The methods' agreement is therefore also counted without it."], "members": [{"member": "0, (*N)₃Si(OH), bond to *N (a back bond)", "note": "Its own record lists a doubt.", "r²SCAN+rVV10": -1.72, "HSE06-D3(BJ)": -1.61, "rev-vdW-DF2": -1.52, "RPBE": -1.13}, {"member": "1, (*N)₂Si(OH)₂, bond to *N (a back bond)", "note": "Its own record lists a doubt. It's to the lowest product found, which is at another bond or site than the path. The path's own is -0.54 eV in r²SCAN+rVV10.", "r²SCAN+rVV10": -1.45, "HSE06-D3(BJ)": -1.38, "rev-vdW-DF2": -1.32, "RPBE": -1.17}, {"member": "2, (*N)Si(OH)₃, bond to *N (a back bond)", "note": "Its own record lists a doubt.", "r²SCAN+rVV10": 0.54, "HSE06-D3(BJ)": 0.73, "rev-vdW-DF2": 0.57, "RPBE": -0.01}], "agreement": {"margin": 0.03, "all methods but RPBE": {"on_each_member's_sign": {"agree": 3, "disagree": 0}, "on_each_pair's_order": {"agree": 3, "disagree": 0}}, "all methods": {"on_each_member's_sign": {"agree": 2, "disagree": 0, "too_close_to_tell": 1}, "on_each_pair's_order": {"agree": 2, "disagree": 1}}, "HSE06-D3(BJ) against r²SCAN+rVV10": {"on_each_member's_sign": {"agree": 3, "disagree": 0}, "on_each_pair's_order": {"agree": 3, "disagree": 0}, "mean_difference": 0.123, "mean_absolute_difference_as_percent_of_the_mean_size": 10.0, "mean_absolute_difference_in_changes_between_members_as_percent_of_their_mean_size": 5.3}, "rev-vdW-DF2 against r²SCAN+rVV10": {"on_each_member's_sign": {"agree": 3, "disagree": 0}, "on_each_pair's_order": {"agree": 3, "disagree": 0}, "mean_difference": 0.12, "mean_absolute_difference_as_percent_of_the_mean_size": 9.7, "mean_absolute_difference_in_changes_between_members_as_percent_of_their_mean_size": 7.5}, "RPBE against r²SCAN+rVV10": {"on_each_member's_sign": {"agree": 2, "disagree": 0, "too_close_to_tell": 1}, "on_each_pair's_order": {"agree": 2, "disagree": 1}, "mean_difference": 0.107, "mean_absolute_difference_as_percent_of_the_mean_size": 38.3, "mean_absolute_difference_in_changes_between_members_as_percent_of_their_mean_size": 50.4}}}]}